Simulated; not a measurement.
{"formula": "CsKPdH2", "space_group": "I4mm", "property": "relaxed structure and formation energy", "method": {"name": "r²SCAN", "program": "dft", "known_error": "On compounds other than oxides and halides in our tests, it missed measured formation enthalpies by 0.06 eV per atom and volumes by 1.6% on average. Its competing phases and elements may have used any of our builds. Put on one zero, their energies agreed within 0.13 meV per atom in nine of ten, but about one magnetic run in fifty ended in another state."}, "notes": ["A learned potential took the relaxation's first steps, and DFT finished it. No distortion of lower symmetry was looked for, except any that an order of spins or orbitals brings, so the crystal may be unstable against one.", "The hull is built from a list of measured and predicted phases of these elements, in the same method. Most of those were relaxed by a learned potential and then loosely by DFT, which in a few left the potential's cell as it was.", "In our tests the cohesive energies of 22 transition metals missed by 0.4 eV per atom on average, and a compound carries its elements' errors in proportion.", "The formation energy leaves out zero-point energy, which matters with so much hydrogen.", "A label such as H1 counts that element's sites, in the structure's order.", "The formation energy is relative to bcc Cs, bcc K, fcc Pd (ferromagnetic in r²SCAN, unlike the real metal; the moments lower that metal by about 10 meV per Pd atom) and H₂ molecules.", "Our list of phases has no other structure of this formula, so none was compared.", "The gap in r²SCAN is typically 20 to 30% too narrow, by our tests."], "structure": {"cell": {"a": 4.3, "c": 13.319}, "sites": [["Cs", "2a", 0, 0, 0], ["K", "2a", 0, 0, 0.2632], ["Pd", "2a", 0, 0, 0.6476], ["H", "2a", 0, 0, 0.5196], ["H", "2a", 0, 0, 0.7731]], "relaxed_in": "r²SCAN", "before_relaxation": {"source": "a calculated one from the Open Quantum Materials Database", "space_group": "I4mm", "cell": {"a": 4.325, "c": 12.965}, "sites": [["Cs", "2a", 0, 0, 0], ["K", "2a", 0, 0, 0.2718], ["Pd", "2a", 0, 0, 0.6408], ["H", "2a", 0, 0, 0.5073], ["H", "2a", 0, 0, 0.771]]}}, "values": {"formation_energy_eV_per_atom": -0.286, "energy_above_hull_meV_per_atom": 28, "cohesive_energy_eV_per_atom": 2.35, "band_gap_eV": 1.37, "gap_is_direct": false, "least_direct_gap_eV": 1.54, "density_g_per_cm3": 3.78, "volume_Å3_per_atom": 24.62, "magnetic_order": "none", "dimensions_of_bonding": 3, "is_polar": true, "nearest_neighbours_Å": {"Pd–H": 1.67, "Cs–H": 3.02, "K–H": 3.04}, "neighbours": {"Cs": "5 H (1 at 3.02 and 4 at 3.05 Å) [CsH₅ square pyramid]", "K": "5 H (4 at 3.04 and 1 at 3.42 Å) and 4 Pd at 3.41 Å", "Pd": "2 H at 1.67 and 1.71 Å (180° apart)", "H1": "1 Pd at 1.71 Å, 4 Cs at 3.05 Å and 1 K at 3.42 Å", "H2": "1 Pd at 1.67 Å, 1 Cs at 3.02 Å and 4 K at 3.04 Å"}, "shortest_distances_of_other_pairs_Å": {"Cs–K": 3.51, "Cs–Pd": 3.62}, "lowest_mixture_of_other_formulas": [{"formula": "Cs2PdH2", "space_group": "Pnma", "share_of_atoms": 0.5, "formation_energy_eV_per_atom": -0.313, "structure_is_from": "our own calculations"}, {"formula": "K2PdH2", "space_group": "I4/mmm", "share_of_atoms": 0.5, "formation_energy_eV_per_atom": -0.314, "structure_is_by_analogy": true}], "energy_above_that_mixture_meV_per_atom": 28}, "notes_on_the_results": {"notes": ["No moments survive from a start with parallel spins.", "The band gap is indirect, from the zone-boundary point k = (0.5, 0.5, 0.5) to a point near k = (0.47, 0, 0). The least direct gap lies at a point near k = (0.49, 0, 0). Here k is in the reciprocal axes of the conventional cell."]}, "run_times": {"relaxation_and_ground_state": ["The learned potential PET-MAD, first guess at the structure, which DFT may not use (5 atoms): 10 s on 4 vCPUs (Intel Xeon).", "r²SCAN single point, 2 runs (5 atoms): 8 s (72 k-points, spin-polarised) and 8 s (288 k-points) on 4 vCPUs (Intel Xeon).", "r²SCAN relaxation (5 atoms, 72 k-points, 9 steps): 13 s on 4 vCPUs (Intel Xeon).", "r²SCAN single point with band energies, 4 runs (5 atoms, 72 k-points): from 5 s (bands at 21 k-points) to 9 s (bands at 54 k-points) on 4 vCPUs (Intel Xeon), summing to 28 s.", "Together these used 4.5 vCPU-minutes."]}}